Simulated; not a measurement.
{"formula": "NdPdBi", "space_group": "F-43m", "property": "infrared spectrum", "method": {"name": "r²SCAN+rVV10, from the harmonic vibrations at Γ and the Born charges, with the response to a field in r²SCAN", "program": "our DFT code", "known_error": "In our tests of r²SCAN on 200 measured infrared and Raman lines of 41 crystals, half of the frequencies were within 1.6% and nine in ten within 7%, soft ones worst, but no intensity was compared with a measurement; none of those tests used our PAW files with 4f in the core."}, "notes": ["By symmetry, the optical modes are 2T2, seen in both Raman and infrared spectra.", "Only a few kinds of bond are examined in naming a mode's motion, so it may also stretch others.", "The lines are at their harmonic, transverse frequencies. Stability away from Γ wasn't calculated. Intensities are areas, averaged over directions and for a mole of the formula as it's written. A relative one has the largest as 100. Only the main shares of the kinetic energy are given.", "The values leave out spin–orbit coupling.", "The remaining notes are on the crystal's structure and ground state.", "Nd is calculated as trivalent, with its 4f electrons held in the core, so their moment and levels are left out. Its PAW file is pslibrary's, regenerated with an added f projector that was set by agreement with VASP.", "The ground state leaves out spin–orbit coupling, which may narrow or close its gap.", "Without spin–orbit coupling, the gap in r²SCAN+rVV10 of a compound of Pb, Bi or Po can be far wider than the real one, as it is in PbTe and Bi₂Te₃."], "caution": "Some of these results are doubtful; see the notes after them.", "structure": {"cell": {"a": 6.785}, "sites": [["Nd", "4a", 0, 0, 0], ["Pd", "4c", 0.25, 0.25, 0.25], ["Bi", "4b", 0.5, 0.5, 0.5]], "relaxed_in": "r²SCAN+rVV10", "starting_structure": "a calculated one from the Materials Project"}, "values": {"infrared_active_lines": 2, "strongest_line_cm-1": null}, "ground_state": {"method": "r²SCAN+rVV10", "program": "our DFT code", "energy_above_hull_meV_per_atom": 0, "magnetic_order_without_4f_moments": "none"}, "notes_on_the_results": {"notes": ["In r²SCAN+rVV10 the gap is only 0.23 eV, under the 0.3 eV that we ask of an infrared spectrum. So the spectrum's numbers are only as calculated, and none but the number of lines counts as a value.", "The Born charges, as means over directions and each element's atoms, are 2.32 for Nd, −1.51 for Pd and −0.81 for Bi. A flat surface's strongest phonon polariton, at which the permittivity is −1, lies at 147 cm⁻¹.", "The remaining notes are on the crystal's structure and ground state.", "Learned potentials relaxed some other structures of this formula and put them higher, and DFT didn't calculate them, so one may still be lower.", "A further run in VASP shows that spin–orbit coupling may open, close or invert a gap in the ground state."]}, "run_times": {"this_property": ["Our DFT code, r²SCAN+rVV10 finite-difference Γ-point phonons with their ground state (3 atoms, 8×8×8 k-mesh): 58 s on 4 vCPUs (AMD EPYC).", "Our DFT code, r²SCAN DFPT permittivity and Born charges with their ground state (3 atoms, 8×8×8 k-mesh, 10×10×10 non-uniform k-mesh for the field's response in a reduced basis): 85 s on 4 vCPUs (AMD EPYC).", "Together these used 9.5 vCPU-minutes."]}}